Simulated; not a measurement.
{"formula": "La2Ni4IrSb3", "space_group": "P-4m2", "property": "band gap", "method": {"name": "HSE06, without phonons or spin–orbit coupling", "program": "dft", "known_error": "In our tests HSE06 closed several narrow gaps, of up to 0.3 eV, and an optical one of 0.75 eV. A zero can also be false where the real crystal has a lower symmetry."}, "notes": ["The run keeps the crystal's symmetry, so it could miss a gap that needs orbitals or charges to order.", "An atomic sphere holds only a third to three quarters of a 4d or 5d ion's spin.", "The remaining notes are on the crystal's structure and ground state.", "The magnetic orders were compared without spin–orbit coupling, which is strong on Ir, and can change which is lowest.", "r²SCAN can give a metal moments that are too large, or that the real one lacks, and can choose the wrong order."], "caution": "The crystal's structure or ground state is in some doubt; see the notes after the results.", "values": {"band_gap_eV": 0.0, "sizes_of_the_largest_moments_within_atomic_spheres_μB": {"Ni": 0.72, "Ir": 0.46}}, "structure": {"cell": {"a": 4.363, "c": 10.14}, "sites": [["La", "2g", 0, 0.5, 0.2495], ["Ni", "1a", 0, 0, 0], ["Ni", "1b", 0.5, 0.5, 0], ["Ni", "2g", 0, 0.5, 0.622], ["Ir", "1c", 0.5, 0.5, 0.5], ["Sb", "1d", 0, 0, 0.5], ["Sb", "2g", 0, 0.5, 0.8728]], "relaxed_in": "r²SCAN", "starting_structure": "a calculated one from the Alexandria database"}, "ground_state": {"method": "r²SCAN", "program": "dft", "energy_above_hull_meV_per_atom": 76, "band_gap_eV": 0.0, "band_gap_with_spin_orbit_eV": 0.0, "magnetic_order": "antiferromagnetic", "kind_of_order_is_decided_in_this_method": false}, "notes_on_the_results": {"notes": ["The remaining notes are on the crystal's structure and ground state.", "The magnetic order is undecided, since the lowest states are too close to rank with confidence."]}, "run_times": {"this_property": ["HSE06 single point with band energies (20 atoms, 36 k-points, bands at 5 k-points, spin-polarised): 6.1 min on 32 vCPUs (Intel Xeon).", "HSE06 single point (20 atoms, 36 k-points, spin-polarised): 5.7 min on 16 vCPUs (Intel Xeon).", "Together these used 4.7 vCPU-hours."]}}